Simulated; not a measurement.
{"step": "MoO2Br2* → MoO2Br* + Br*", "covered_by": "NH*, 8 in the cell, or 7.1 a nm²", "face": "Mo(110)", "about": "Part of a network of reactions for the thermal atomic layer deposition of Mo on itself. The slab was cut from the crystal at rev-vdW-DF2's lattice (a = 3.149 Å), and is 6.7 Å thick, with its lowest 50% of atoms held. In rev-vdW-DF2's tests of this slab with Cl, CO and an adatom, a finer k-mesh than the energies' moved an energy of adsorption by up to 0.03 eV (1.5%), a wider cell (where the site was the same) by 0.02 eV (0.8%), and more held layers by 0.02 eV (0.9%), where the percentages are of those energies' mean size. ", "method": "Plane-wave PAW DFT in our DFT code. rev-vdW-DF2 made the structures and vibrations, from starts that learned potentials proposed, and r²SCAN+rVV10, optB88-vdW and RPBE are single points on those structures. optB88-vdW is close kin to rev-vdW-DF2, so their agreement shows little. RPBE has no dispersion, so it binds large fragments too weakly, to the slab and to each other. A star marks what is adsorbed. Energies are electronic, with no zero-point energy unless they say so. PET-MAD ran with D3 dispersion. The slab is Mo64, with its lowest 32 atoms held, in a cell of 1.12 nm² by 22.5 Å, with a dipole correction. Its k-mesh is 2×2 shifted for structures and 3×3 for energies, which are extrapolated from a Gaussian smearing of 0.2 eV. Each energy had a search for lower electronic states. rev-vdW-DF2's also tested for a magnet, and the other methods have spin only where it found one. In a bond or a structure the slab's atoms are marked (s) and the layer's (l), and z is from the slab's highest atom under the layer alone. Atoms count as bonded within 1.22 times the sum of their covalent radii plus 0.1 Å, and hollows of different stacking aren't told apart. Wavenumbers are with the slab held still, so by the reduced mass the stretch of a bond to one of its atoms is too low, by up to about half where that atom is much the lighter. The layer is held still too, so the stretch of a heavy atom's bond to one of its light atoms can be several times too low. The layer's copies are spectators, and whatever the equation names is added to them. Every structure has that same count, which stay whole on the slab but are arranged anew, and its energy is taken against the layer alone, as its own search arranged it, which needn't be the lowest way. What is added can squeeze the spectators into the rest of a small cell, which can cost more than on a wide face at this coverage. Only a metal atom that is added, bare or in a complex, may bond to spectators, and not if one of its ligands is their like. Any other bond to one counts as another species, and so as another step. Whether such a layer would form, or last at a process's temperature, isn't tested here. Each reactant and product is at its lowest found, in a cell of its own with the whole layer. But MoO2Br2* was sought by landing the free molecule, so a lower form may lie behind a barrier. A path may pass through such a form, and the values still count from the given one.", "the_layer_alone_in_rev-vdW-DF2": {"copies_by_their_bonds": {"N to 3 Mo": 6, "N to 4 Mo": 2}}, "search": "The learned potential PET-MAD began 18 scans and 40 guesses with the bonds half made, tried tops in 80 further arrangements of the spectators, and refined the lowest. DFT tried 3 of its lowest paths, and a lower one may exist. Moves between sites, of the spectators too, are taken to be faster than the step.", "known_errors": ["Against 15 barriers of small molecules on Ru, Rh, Ir and NiAl, derived from measurements (three are those of functionals that match molecular beams, one of them RPBE), the mean absolute error was 0.41 eV (46% of the mean size) in rev-vdW-DF2, 0.50 (55%) in r²SCAN+rVV10, 0.35 (39%) in optB88-vdW and 0.16 (18%) in RPBE. On average rev-vdW-DF2 put the 7 from the gas 0.56 eV (77%) too low, the 5 splittings on the surface 0.29 eV (31%) too low and the 3 recombinations 0.28 eV (22%) too high. In rev-vdW-DF2, 29 differences between them of over 0.2 eV (0.87 on average) were 58% off, and 86% had the right sign. So rev-vdW-DF2 missed our pass mark (0.2 eV and 25%, with differences under 50% off and 85% right in sign). RPBE met it. Trends between faces are barely tested. No measured case had a halogen, a precursor or a large ligand, or was on Mo or a silicide.", "In all 26 whole reactions that were checked against tabulated enthalpies (of metal halides, carbonyls and RuO₄), all four methods put the way from the gaseous precursor to the film too far uphill, by a mean 1.6 to 1.9 eV a molecule (47% to 57% of the mean size). Their spread doesn't show this error, and how it's shared among the steps is unknown.", "That check is of clean faces. Among spectators only two values were checked, water's binding among O on Ru and CO's barrier to burning among O on Rh (with 0.44 of a layer, against the measured 0.5), and the mean absolute error was 0.18 eV (20% of the mean size) in rev-vdW-DF2, 0.33 (37%) in r²SCAN+rVV10, 0.18 (21%) in optB88-vdW and 0.27 (30%) in RPBE. These are too few for a pass.", "A lower arrangement may exist. A fragment that is no step's reactant has seldom had such a start.", "Of 161 random states and tops on covered faces, a search twice as long from another seed found one lower by over 0.1 eV for 29 (18%), by 1.12 eV at most, and only a higher one for 25. It found one for 1 of the 2 that had none.", "In 14 random cases with no spin in the narrower cells, VASP's r²SCAN+rVV10 gave the saddles' heights over their two ends within 0.008 eV of this program's on average (1.0% of their mean size), and 0.04 eV at worst."], "outcome": "The top is a saddle that was converged on DFT's forces, with a negative curvature along its mode. DFT relaxations from its two sides gave the structures before and after it. Those could stop at 0.05 eV/Å, so either may be a shelf and no true minimum.", "top_above_the_reactants_eV": {"covered": {"rev-vdW-DF2": 0.57, "r²SCAN+rVV10": 0.58, "optB88-vdW": 0.62, "RPBE": 0.92, "range": "0.35 eV, 52% of their mean size (0.05 eV without RPBE)"}, "clean": {"rev-vdW-DF2": 0.26, "r²SCAN+rVV10": 0.3, "optB88-vdW": 0.25, "RPBE": 0.23}}, "top_above_the_free_molecule_eV": {"covered": {"rev-vdW-DF2": -4.24, "r²SCAN+rVV10": -4.77, "optB88-vdW": -4.15, "RPBE": -1.65, "range": "3.12 eV, 84% of their mean size (0.62 eV without RPBE)", "signs": "agree"}, "clean": {"rev-vdW-DF2": -5.18, "r²SCAN+rVV10": -5.75, "optB88-vdW": -5.12, "RPBE": -3.07}}, "rise_of_the_top_from_the_clean_face_eV": {"r²SCAN+rVV10": 0.98, "optB88-vdW": 0.97, "RPBE": 1.42, "signs": "agree"}, "entrance": "PET-MAD pressed the molecule through the layer onto the slab and lifted it off in several ways, and DFT relaxed only the highest point of the lowest one or two, with the height of its centre held and springs that keep its bonds from stretching far, which can raise it. A point whose layer then moved by over 0.8 Å is passed over, so the easiest way in may be lower. It lay 4.5 Å from the slab, and at -0.74 eV against the free molecule in rev-vdW-DF2. So no clear barrier over the gas was seen, but the potential may hide one further in.", "rates": {"about": "By transition-state theory, at kT/h over the highest in free energy of the top and the two sides, with no tunnelling, diffusion or count of equivalent paths. Where two fragments meet, a constant is per site, and is to be multiplied by both coverages. The adsorbate's atoms vibrate harmonically on a rigid slab, with imaginary modes and those under 50 cm⁻¹ raised to that, which understates the entropy of what is loosely bound. They leave out the layer's own vibrations and the entropy of its arrangements. The products apart have no energy here, so no rise to them is counted.", "°C": [200, 300, 400], "forward": {"rev-vdW-DF2_zero_point_change_to_the_top_eV": -0.01, "rev-vdW-DF2_prefactor_over_the_top_at_300_°C_per_s": "1.9e+12", "log10_rate_constant_per_s": {"rev-vdW-DF2": [6.3, 7.3, 8.1], "r²SCAN+rVV10": [6.2, 7.3, 8.1], "optB88-vdW": [5.8, 7.0, 7.8], "RPBE": [2.6, 4.3, 5.5], "range": [3.7, 3.0, 2.6], "range_without_RPBE": [0.5, 0.3, 0.3]}}, "from_the_gas": {"about": "Of an ideal gas that is trapped at every collision, and then either leaves or takes this step, on 15 sites a nm². It assumes a free way to where the path begins, which may be a ready hole in the layer, so the real chance may be orders of magnitude lower.", "collisions_per_site_and_s_at_10_Pa": [4800.0, 4300.0, 4000.0], "log10_chance_per_collision_if_the_way_in_is_free": {"rev-vdW-DF2": [0.0, 0.0, 0.0], "r²SCAN+rVV10": [0.0, 0.0, 0.0], "optB88-vdW": [0.0, 0.0, 0.0], "RPBE": [0.0, 0.0, 0.0], "range": [0.0, 0.0, 0.0], "range_without_RPBE": [0.0, 0.0, 0.0]}}}, "in_rev-vdW-DF2": {"apart": {"MoO2Br2*": "Mo to 4 Mo; Br to 2 Mo; O to 3 Mo (×2)"}, "along_the_path": {"before": {"eV_against_the_top_on_the_structures_mesh": -0.56, "parting_Mo1–Br3_Å": 2.5, "bonded": "Mo to 4 Mo; Br to 2 Mo; O to 3 Mo (×2)"}, "top": {"eV_against_the_top_on_the_structures_mesh": 0.0, "parting_Mo1–Br3_Å": 3.15, "bonded": "Mo to 4 Mo; Br to 2 Mo (×2); O to 3 Mo (×2)"}, "after": {"eV_against_the_top_on_the_structures_mesh": -0.42, "parting_Mo1–Br3_Å": 4.69, "bonded": "Mo to 4 Mo; Br to 2 Mo; Br to 3 Mo; O to 3 Mo (×2)"}}, "at_the_top": {"bonds_to_the_slab_Å": {"Mo1–Mo(s)": [2.35, 2.54, 2.94, 3.16], "Br2–Mo(s)": [2.87, 2.88], "Br3–Mo(s)": [2.91, 2.97], "O4–Mo(s)": [2.08, 2.09, 2.27], "O5–Mo(s)": [2.09, 2.17, 2.19]}, "own_bonds_Å": {"Mo1–Br2": 2.67, "Mo1–Br3": 3.15, "Mo1–O4": 2.14, "Mo1–O5": 2.09}, "bader_charge_e": -2.45, "bader_charges_e": {"Mo1": 0.84, "Br2": -0.54, "Br3": -0.57, "O4": -1.09, "O5": -1.1}, "work_function_eV": {"the_layer_alone": 3.26, "with_it": 3.67}, "wavenumbers_cm-1": "49i 64 92 97 102 115 140 181 229 299 344 378 398 463 485", "to_the_nearest_spectators_Å": ["O5–N(l) 2.88", "O5–N(l) 2.91", "O4–N(l) 2.99"], "structure_Å": "Mo1 0.00 0.00 1.73; Br2 0.84 -2.44 2.42; Br3 2.61 1.64 2.35; O4 -1.72 -1.19 1.29; O5 -1.10 1.73 1.32; Mo(s) -0.56 -2.23 -0.09; Mo(s) -1.63 0.27 -0.20; Mo(s) 0.16 2.52 -0.16; Mo(s) 1.39 0.06 -0.16; Mo(s) 2.22 -2.58 -0.08; Mo(s) 2.80 3.09 -0.17; Mo(s) 3.97 0.71 -0.12; Mo(s) -3.36 -2.10 0.02; Mo(s) -2.47 2.80 -0.02; N(l) -3.96 2.03 1.23; N(l) -2.09 4.47 1.22; N(l) -4.71 -1.08 1.21"}}, "doubts": ["Some of these results are doubtful; see the notes after them."], "notes_on_the_results": {"doubts": ["On PET-MAD 97 of 112 starts of MoO2Br2* on the clean face broke up, so it may split as it lands. Its state is only the lowest that stayed whole."]}, "run_times": ["a search for a fragment's layers with the learned potential PET-MAD (100 atoms): 1,037 s on 16 vCPUs (AMD EPYC).", "anneals by molecular dynamics, and relaxations with a learned potential, and not DFT (80 atoms): 88 s on one shared H100.", "relaxations with a learned potential, and not DFT (80 atoms): 1 s on one shared H100.", "rev-vdW-DF2 relaxation of a slab in our DFT code, 5 runs (80 atoms): 45 to 80 s each on 16 vCPUs (AMD EPYC).", "rev-vdW-DF2 single point on a slab in our DFT code, with a search for lower electronic states, 3 runs (80 to 85 atoms): 21 to 1,295 s each on 16 vCPUs (AMD EPYC, Intel Xeon).", "a search for a fragment's poses with the learned potential PET-MAD (69 atoms): 492 s on 16 vCPUs (AMD EPYC).", "a search for a step's saddles with the learned potential PET-MAD, 2 runs (69 to 85 atoms): 241 to 2,127 s each on 16 vCPUs (AMD EPYC, Intel Xeon).", "a search for a fragment's poses among spectators with the learned potential PET-MAD (85 atoms): 653 s on 16 vCPUs (AMD EPYC).", "rev-vdW-DF2 search for a saddle and its ends in our DFT code, with the learned potential PET-MAD choosing the steps (85 atoms): 1,322 s on 16 vCPUs (AMD EPYC).", "r²SCAN+rVV10 single point on a slab in our DFT code, with a search for lower electronic states, 2 runs (80 to 85 atoms): 154 to 645 s each on 16 vCPUs (AMD EPYC, Intel Xeon).", "optB88-vdW single point on a slab in our DFT code, with a search for lower electronic states, 2 runs (80 to 85 atoms): 39 to 68 s each on 16 vCPUs (AMD EPYC).", "RPBE single point on a slab in our DFT code, with a search for lower electronic states, 2 runs (80 to 85 atoms): 37 to 49 s each on 16 vCPUs (AMD EPYC).", "rev-vdW-DF2 force constants of an adsorbate by finite differences in our DFT code (85 atoms): 670 s on 16 vCPUs (AMD EPYC)."]}